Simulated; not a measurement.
{"material": "amorphous Hf₅₂Ba₃₂Al₁₆ oxide", "nominal_atomic_percent": {"Al": 6.15, "Ba": 12.31, "Hf": 20.0, "O": 61.54}, "how_its_cells_were_made": "The learned potential PET-MAD-S 1.6 cooled 6 melts of about 99 atoms (starting temperature 4500 K) at 98 to 99 K/ps, with its pressure corrected to DFT's, to 45% of their starting temperature, and then to 300 K in a few ps. VASP, in r²SCAN+rVV10 without spin, then relaxed each glass's atoms and volume at 0 K. Springs kept the hot anions from pairing. So fast a quench leaves more disorder than a real glass has, and the composition may really crystallise or unmix.", "cell": "Number 1 of 6. One cell's values scatter about the glass's.", "atoms_in_the_cell": {"Al": 6, "Ba": 12, "Hf": 20, "O": 61}, "structure": {"method": "A learned potential's quench, last relaxed in r²SCAN+rVV10 by our DFT code.", "cubic_cell_side_angstrom": 11.461, "positions_angstrom": {"Al": [[7.69, 0.4, 11.0], [5.22, 0.74, 7.93], [1.25, 1.33, 2.61], [6.36, 5.94, 1.4], [2.49, 0.78, 11.39], [2.2, 0.68, 8.21]], "Ba": [[3.71, 6.65, 10.56], [8.31, 8.68, 0.85], [2.28, 5.97, 6.87], [6.95, 10.26, 4.74], [4.71, 2.92, 10.5], [7.95, 9.68, 8.35], [9.24, 6.16, 6.86], [10.92, 0.2, 10.0], [7.6, 2.78, 4.75], [4.29, 9.28, 7.19], [8.41, 3.26, 0.89], [3.88, 4.28, 2.73]], "Hf": [[1.89, 9.61, 1.4], [1.11, 3.86, 0.49], [0.96, 6.71, 2.0], [4.69, 8.21, 2.35], [0.55, 9.21, 7.16], [11.38, 3.58, 3.93], [10.42, 0.38, 6.15], [3.44, 1.84, 5.23], [8.1, 2.49, 8.24], [10.4, 4.29, 9.57], [9.57, 0.25, 2.53], [10.48, 8.85, 4.04], [8.9, 6.08, 3.25], [0.49, 3.22, 6.96], [5.0, 10.0, 10.76], [6.17, 6.85, 5.07], [11.23, 7.49, 10.23], [2.16, 9.93, 4.45], [5.6, 0.53, 1.96], [5.37, 4.12, 7.17]], "O": [[0.87, 8.08, 0.49], [9.89, 6.22, 9.47], [5.15, 8.43, 4.38], [5.08, 2.95, 5.55], [5.85, 4.36, 0.97], [6.11, 11.07, 6.97], [1.89, 1.99, 1.11], [3.6, 9.0, 0.44], [1.37, 11.11, 2.82], [9.98, 3.36, 7.82], [8.26, 0.83, 9.42], [0.22, 5.71, 0.1], [2.95, 6.86, 2.17], [4.71, 11.38, 9.39], [4.07, 0.31, 0.57], [7.62, 0.79, 2.9], [7.0, 10.26, 10.82], [9.52, 10.9, 4.53], [10.13, 9.87, 2.23], [8.57, 8.06, 3.73], [7.35, 4.17, 7.15], [8.13, 5.99, 1.46], [10.0, 8.95, 10.29], [8.65, 1.24, 6.66], [0.11, 4.74, 5.52], [10.65, 8.13, 5.94], [11.03, 3.01, 10.96], [1.87, 2.38, 3.87], [4.85, 5.77, 6.03], [5.77, 7.42, 0.69], [5.89, 9.99, 2.04], [4.34, 4.81, 8.67], [1.88, 10.42, 8.11], [1.03, 4.59, 2.41], [8.48, 3.64, 9.88], [9.57, 4.12, 3.26], [0.71, 4.48, 8.52], [5.01, 8.58, 9.45], [2.38, 3.32, 6.29], [1.37, 10.93, 0.06], [10.89, 2.21, 5.33], [3.33, 9.57, 2.87], [3.62, 1.2, 7.29], [10.76, 6.77, 3.19], [0.62, 1.25, 7.49], [10.97, 1.76, 2.61], [2.13, 8.52, 5.95], [5.72, 6.33, 3.01], [2.88, 4.4, 0.09], [10.41, 10.46, 7.63], [7.73, 5.53, 4.75], [6.55, 1.42, 0.39], [0.84, 7.75, 8.59], [0.39, 10.45, 5.35], [0.94, 8.56, 3.14], [5.99, 2.29, 8.25], [4.67, 1.61, 3.3], [7.09, 7.91, 6.45], [3.34, 11.3, 5.15], [2.26, 1.44, 9.81], [9.11, 0.4, 0.58]]}}, "density": {"method": "The volume that VASP's r²SCAN+rVV10 gave after the learned potential's quench.", "known_error": "It was 4% from the measured density (root mean square) in 45 oxide glasses and dense films.", "g_per_cm3": 7.01}, "thermal_conductivity": {"method": "Calculated by the harmonic theory of Allen and Feldman, in r²SCAN+rVV10 without spin, by our plane-wave PAW DFT code. That relaxed the cell's atoms again at its volume, to 0.003 eV/Å, and found its force constants by perturbation theory, at 500 eV and Γ. They were interpolated to 4×4×4 wavevectors, with the long-ranged forces of the Born charges. A mode's diffusivity sums its couplings to the others by the heat flux, and we gave that sum's delta function a Gaussian's standard deviation of 0.99 meV, which is four spacings of the lower half of the modes. The modes have Bose–Einstein statistics, and the structure is frozen at every temperature. Anharmonicity, the long free paths of sound waves, any electrons' heat and a film's interfaces are left out.", "known_error": "It usually reads low, and it failed its check on films. For about 55 bulk oxide glasses at room temperature, it gave a median 0.8 of the measured value, and 0.65 to 1.1 for eight in ten. About a quarter of those were measured as diffusivities, which we multiplied by our own heat capacities. For 19 oxide and nitride films the median was 0.8 too, but that range was 0.5 to 1.6, and it predicted the changes between one laboratory's films no better than assuming none. In–Zn and In–Ga–Zn oxides read 0.45 to 0.75, and no oxide of Hf or Zr could be checked. Other temperatures are nearly unchecked, and the cold values can be much lower still, as Si₃N₄'s was at 100 K.", "at_300_k_w_per_m_k": 0.589, "along_x_y_and_z_at_300_k_w_per_m_k": [0.595, 0.588, 0.585], "by_temperature_w_per_m_k": {"100 K": 0.324, "150 K": 0.426, "200 K": 0.5, "250 K": 0.552, "300 K": 0.589, "400 K": 0.636, "500 K": 0.662, "600 K": 0.677}}, "dielectric_response": {"method": "Perturbation theory in r²SCAN+rVV10 by our DFT code, on a shifted 2×2×2 mesh, with the ions' part from the harmonic modes at Γ. One soft mode can dominate that part in a cell.", "known_error": "These weren't themselves checked against measurements. In 356 oxide cells both constants were a median 2% above those of a method in VASP, whose static constant erred by about 25% against measured oxides. That one was 1.6 to 1.8 times too high for five of nine films with much La or Zr, and only 0.4 to 0.6 of the four highest measured constants, those of Nb₂O₅, SrTa₂O₆, LaLuO₃ and a bismuth borate.", "electronic_dielectric_constant": 3.64, "static_dielectric_constant": 14.2, "mean_born_charges_e": {"Al": 2.71, "Ba": 2.76, "Hf": 4.53, "O": -2.3}}, "run_times": ["r²SCAN+rVV10 relaxation, perturbation theory with a field and Allen–Feldman sums in our DFT code (99 atoms): 851 s on 16 vCPUs (AMD EPYC)."]}